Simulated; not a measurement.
{"formula": "SrYAgSe3", "space_group": "P2_1/m", "property": "refractive index and optical absorption", "method": {"name": "r²SCAN+rVV10 by independent particles, moved to HSE06's gap, without excitons, local fields, phonons or spin–orbit coupling", "program": "dft", "known_error": "In our tests on 54 crystals with direct gaps over 1.2 eV, it missed the refractive index measured below the gap by 3% on average, while Abbe numbers were about a quarter too high, and absorption near the edge was often only half the measured."}, "notes": ["The onsets share the error of HSE06's gap. In our tests on 80 compounds of Cu or Ag, HSE06 missed the measured gap by 0.35 eV on average, and was usually too narrow.", "Coordinates of k are in the reciprocal axes of the conventional cell.", "The remaining notes are on the crystal's structure and ground state.", "r²SCAN+rVV10 puts Cu's and Ag's filled d levels too high, so such a compound's gap is typically 0.6 to 1.1 eV too narrow, and can close."], "caution": "Some of these results are doubtful; see the notes after them.", "structure": {"cell": {"a": 8.38, "b": 4.149, "c": 9.247, "beta": 104.41}, "sites": [["Ag", "2e", 0.0893, 0.25, 0.0846], ["Sr", "2e", 0.2, 0.25, 0.7439], ["Y", "2e", 0.6769, 0.25, 0.665], ["Se", "2e", 0.0964, 0.25, 0.3712], ["Se", "2e", 0.562, 0.25, 0.3441], ["Se", "2e", 0.7387, 0.25, 0.9837]], "relaxed_in": "r²SCAN+rVV10", "starting_structure": "a calculated one from the Alexandria database"}, "values": {"refractive_index_at_long_wavelengths": 2.53, "electronic_permittivity": 6.42, "refractive_index_at_589_nm": 2.77, "refractive_index_at_589_nm_by_polarisation": {"at 17° from c": 2.72, "at 31° from a": 2.76, "along b": 2.82}, "birefringence_at_long_wavelengths": 0.021, "birefringence_at_589_nm": 0.1, "abbe_number": null, "onset_of_direct_absorption_at_1_per_μm_eV": 2.32, "onset_above_band_gap_eV": 0.63, "onset_of_direct_absorption_at_10_per_μm_eV": 3.31, "direct_absorption_at_589_nm_per_μm": 0.2, "efficiency_of_an_ideal_solar_cell_0.5_μm_thick_by_direct_absorption_percent": 12.5}, "ground_state": {"method": "r²SCAN+rVV10", "program": "dft", "energy_above_hull_meV_per_atom": 0, "magnetic_order": "none"}, "notes_on_the_results": {"notes": ["Every transition is moved up by 0.49 eV, which makes the least direct gap 1.76 eV, as in HSE06. The band gap in HSE06 is 1.69 eV, and without phonons nothing is absorbed between the two.", "The transition across r²SCAN+rVV10's least direct gap, at the zone-boundary point k = (0, 0, 0.5), is weak: its Kane energy 2|p|²/m is 0.02 eV, as a mean over polarisations. The first transition at that point whose mean Kane energy is 1 eV or more lies 1.26 eV higher.", "Direct absorption that is under 1 per μm, but can still matter in a thick piece, begins at the least direct gap of 1.76 eV.", "Some polarisation reaches 1 per μm at 2.13 eV, and at 2.73 eV all of them do, a spread of 0.60 eV. The first polarisation lies along b and the last at 13° from c, 90° apart.", "Up to 9 eV, the mean ε₂, smoothed, has peaks of 8.7 at 4.2 eV and 7.9 at 6.0 eV.", "Light of 589 nm lies above the direct gap, so the index there is the real part of a complex one, which we haven't tested and which can change fast with the wavelength. The mean index rises by 0.1840 from 656 to 486 nm, for an Abbe number of 9.6, which doesn't count, since the crystal absorbs at or near those wavelengths.", "Sunlight (AM1.5G) offers 22.7 mA/cm² above the band gap of 1.69 eV, of which a film 500 nm thick on a mirror, with no reflection at its front, absorbs 9.9 by direct transitions. With only the radiative loss of a perfect absorber with that gap, a film's efficiency would be 12.5%."]}, "run_times": {"this_property": ["HSE06 single point with band energies (12 atoms, 48 k-points, bands at 3 k-points): 46 s on 16 vCPUs (AMD EPYC).", "r²SCAN+rVV10 single point with independent-particle optics, 2 runs (12 atoms, 60 k-points): 37 s (1 k-point for the optics, 39 empty bands) and 12 min (77 empty bands) on 4 vCPUs (AMD EPYC).", "Together these used 61 vCPU-minutes."]}}